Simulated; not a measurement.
{"formula": "PbVO3Cl", "space_group": "Pnma", "property": "the gap in a hybrid made for molecules, with unscreened exchange at long range", "method": {"name": "a long-range corrected hybrid, starting from the crystal as relaxed in r²SCAN+rVV10", "program": "dft", "settings": {"hybrid": "CAM-B3LYP"}, "run_in": "CAM-B3LYP", "as_run": ["The DFT code calculated the crystal as relaxed in r²SCAN+rVV10, with no atom moved, in CAM-B3LYP, which has 19% exact exchange at short range and 65% at long range, with parameters fitted to molecules."], "in_general": "CAM-B3LYP (Yanai et al., 2004) and LC-ωPBE (Vydrov and Scuseria, 2006) lack a crystal's screening. Spin–orbit coupling and zero-point motion are left out. Allowing for those, in our tests CAM-B3LYP's gaps were 1 to 3 eV too wide in semiconductors and main-group oxides, and LC-ωPBE's 4 to 5, reaching 5 and 7 with partly filled d shells. CAM-B3LYP was within about 1 eV in alkali halides and alkaline-earth fluorides. The DFT code gives the levels and the moments. Our own scripts find the band edges, taking levels between the k-mesh's points from a like hybrid of shorter range.", "caveats": ["Spin–orbit coupling, which is left out, may narrow this gap. In our tests on 186 insulators with lead, pooled over methods from PBE and r²SCAN to hybrids and G₀W₀, it took 0.3 eV off the gap in the median, and up to 1.4."]}, "notes": ["The DFT code calculated the crystal as relaxed in r²SCAN+rVV10, with no atom moved, in CAM-B3LYP, which has 19% exact exchange at short range and 65% at long range, with parameters fitted to molecules."], "structure": {"cell": {"a": 10.026, "b": 5.247, "c": 7.093}, "sites": [["Pb", "4c", 0.1743, 0.25, 0.1051], ["V", "4c", 0.0287, 0.25, 0.5684], ["O", "4c", 0.1404, 0.25, 0.7313], ["O", "8d", 0.0894, 0.0061, 0.3875], ["Cl", "4c", 0.3951, 0.25, 0.4461]], "relaxed_in": "r²SCAN+rVV10", "starting_structure": "a measured one from the Crystallography Open Database"}, "values": {"band_gap_by_CAM-B3LYP_in_eV": 6.08}, "notes_on_the_results": {"notes": ["Band gap (CAM-B3LYP): 6.08 eV, indirect, from Γ to the zone-boundary point k = (0.5, 0, 0.5). The least direct gap is 6.24 eV, at Γ. Spin–orbit coupling, which is left out, may narrow this gap. In our tests on 186 insulators with lead, pooled over methods from PBE and r²SCAN to hybrids and G₀W₀, it took 0.3 eV off the gap in the median, and up to 1.4. r²SCAN+rVV10's own gap is 2.29 eV, and its least direct gap is 2.39 eV. Here k is in the reciprocal axes of the conventional cell."]}, "run_times": {"this_calculation": ["CAM-B3LYP single point (24 atoms, 32 k-points): 2.1 min on 16 vCPUs (AMD EPYC).", "The DFT code, double-range-separated hybrid single point with band energies (24 atoms, 32 k-points, bands at 1 k-point): 7.7 min on 16 vCPUs (AMD EPYC).", "Together these used 2.6 vCPU-hours."]}}